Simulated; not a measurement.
{"formula": "Ti8CoAl2", "space_group": "Immm", "property": "magnetic ground state among collinear orders", "method": {"name": "r²SCAN", "program": "dft", "known_error": "On metals of V to Ni other than oxides and halides in our tests, it told rightly whether a magnet has a net moment or is an antiferromagnet in 82 of 96, made strong magnets' net moments 14% too large on average, and gave moments to 13 of 22 that have no magnetic order. Its competing phases and elements may have used any of our builds. Put on one zero, their energies agreed within 0.13 meV per atom in nine of ten, but about one magnetic run in fifty ended in another state."}, "notes": ["The moments are spins alone, and a site's is that within a sphere whose radius is about 0.4 of its atom's shortest bond.", "A label such as Ti1 counts that element's sites, in the structure's order.", "r²SCAN puts the magnetic metals Cr, Fe and Co too low in energy beside many of their compounds, so one that has been made can seem unstable, most of all where that element is among its competing phases.", "Plain r²SCAN's moments in the antiferromagnetic metals that we tested were about right where the measured ones are large, but 1 to 2 μB too high where those are about 2 μB or less. Plain r²SCAN also gives moments, small or large, to many metals that have no magnetic order."], "caution": "Some of these results are doubtful; see the notes after them.", "structure": {"cell": {"a": 4.556, "b": 6.025, "c": 13.136}, "sites": [["Ti", "4g", 0, 0.2677, 0], ["Ti", "4i", 0, 0, 0.1784], ["Ti", "8l", 0, 0.234, 0.3697], ["Co", "2b", 0, 0.5, 0.5], ["Al", "4j", 0.5, 0, 0.3116]], "relaxed_in": "r²SCAN", "starting_structure": "a calculated one from the Alexandria database"}, "values": {"magnetic_order": "antiferromagnetic", "kind_of_order_is_decided_in_this_method": true, "net_moment_μB_per_formula_unit": 0.0, "site_moments_μB": {"Ti1": [0.55, -0.55], "Ti2": [0.99, -0.99], "Ti3": [0.15, -0.15], "Co": [0.46, -0.46]}, "list_of_orders": [{"order": "spins opposed in all of the Co–Ti1 pairs at 2.78 Å, none of the Ti1–Ti1 pairs at 2.81 Å, none of the Ti1–Ti2 pairs at 2.84 Å and all of the Ti2–Ti2 pairs at 4.19 Å (0.7 μB on only half of the Ti)", "energy_meV_per_magnetic_atom": -17.2}, {"order": "spins opposed in none of the Co–Ti1 pairs at 2.78 Å, none of the Ti1–Ti1 pairs at 2.81 Å, all of the Ti1–Ti2 pairs at 2.84 Å and all of the Ti2–Ti2 pairs at 4.19 Å (0.5 to 1.0 μB on only half of the Ti)", "energy_meV_per_magnetic_atom": -16.2}, {"order": "spins opposed in none of the Co–Ti1 pairs at 2.78 Å, none of the Ti1–Ti1 pairs at 2.81 Å, all of the Ti1–Ti2 pairs at 2.84 Å and all of the Ti2–Ti2 pairs at 4.19 Å (0.5 to 0.9 μB on only half of the Ti)", "energy_meV_per_magnetic_atom": -16.1}, {"order": "spins opposed in all of the Co–Ti3 pairs at 2.35 Å, all of the Co–Ti1 pairs at 2.78 Å, all of the Ti1–Ti1 pairs at 2.81 Å, none of the Ti1–Ti2 pairs at 2.84 Å and half of the Ti2–Ti2 pairs at 4.19 Å (0.3 to 0.6 μB on only 3/4 of the Ti)", "energy_meV_per_magnetic_atom": -7.2}, {"order": "spins opposed in all of the Co–Ti1 pairs at 2.78 Å, none of the Ti1–Ti1 pairs at 2.81 Å, none of the Ti1–Ti2 pairs at 2.84 Å and none of the Ti2–Ti2 pairs at 4.19 Å (0.5 μB on only half of the Ti and 0.3 μB on Co)", "energy_meV_per_magnetic_atom": 0}]}, "ground_state": {"method": "r²SCAN", "program": "dft", "energy_above_hull_meV_per_atom": 90}, "notes_on_the_results": {"notes": ["By their coarse meshes of k-points, the list's energies can be several meV off.", "Spins are parallel out to 2.80 Å, and opposed in all of the Ti1–Ti2 pairs at 2.84 Å and in none of the Ti1–Ti1 pairs at 3.23 Å. That leaves out the Ti atoms with smaller moments. The spins form alternating (001) layers, 1.9 to 2.3 Å apart.", "This is the lowest state found from 21 collinear starts. The list's distances and energies, per magnetic atom, are from rougher runs with fewer k-points, on the structure relaxed from parallel spins. The order that ends lowest has all of Co–Ti3 at 2.35 Å, none of Co–Ti1 at 2.78 Å, none of Ti1–Ti1 at 2.81 Å, all of Ti1–Ti2 at 2.84 Å and all of Ti2–Ti2 at 4.19 Å opposed. With the two compared states relaxed and with the full k-points, this state lies 18.7 meV per magnetic atom below the state that parallel spins led to. Some spins of a parallel start turned over by themselves, so there is no relaxed parallel state to compare with. One of the rougher runs did end with its spins parallel (0.2 to 0.6 μB on only half of the Ti and no moment on Co), at +11.5 on the list's scale. The list leaves out further states, from −2.2 up. The atoms that count as magnetic here are half of the Ti."]}}